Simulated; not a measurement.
{"title": "XeF₂ breaking its Xe–F bond, on bare Ti(0001)", "sort": "an etchant's dissociation", "process": "chemical etching, by neutral molecules or atoms in a vacuum, with no ions, light or solvent", "equation": "the surface + XeF₂(g) → F (on 3 Ti) + XeF (on 3 Ti)", "notation": "A star marks an atom that is bound to the rest of the solid, a dot a dangling bond, and (g) one molecule or atom in the gas.", "surface": "bare Ti(0001).", "molecules": ["XeF₂, xenon difluoride"], "series": [{"series": "A molecule breaks one of its bonds on a bare surface (the surface: bare Ti(0001))", "what_changes": "the etchant", "here": "XeF₂"}, {"series": "A molecule breaks one of its bonds on a bare surface (the etchant: XeF₂)", "what_changes": "the surface and its site", "here": "bare Ti(0001)"}], "method": {"slab": "The slab was cut from the bulk crystal, with 4 atomic layers. The lowest 2 are held at the bulk's places. For this record DFT relaxed all but the 32 held atoms of the slab's 64 (Ti₆₄), in a periodic cell of 11.71 by 11.71 Å at 120° (1.19 nm²) that is 27.5 Å high.", "dft": "Plane-wave PAW DFT, with a cutoff of 570 eV (around which the plane waves fade out), a 3×3 mesh of k-points centred on Γ, Gaussian smearing of 0.2 eV and a dipole correction. Each gas is one molecule in a box, at the same cutoff. Structures were converged on r²SCAN+rVV10's own forces, to 0.03 eV/Å unless a doubt says otherwise, by our optimiser, in which a learned potential only chooses the next point. Each energy is then a single point with a search for lower electronic states, magnetic ones included. That search keeps the metal's magnetic order.", "search": "Paths were searched with the potential PET-MAD (PET-MAD-S 1.6, learned from r²SCAN without spin), with D3(BJ) added. From 1 choice of reacting atoms it relaxed 80 poses with the bonds half made, tried to climb from 5 of them to saddles, and drove the bonds from 10 other starts, and found 10 paths, repeats included. One of the lowest paths was then tried in DFT. A lower path, or another reaction altogether, may exist. Any barrier between the gas and the path's start wasn't searched for in DFT. Beside those counts, a second search from 21 new starts, with another learned potential, offered DFT no further path. The lowest product was sought from poses of the whole gas, and then by 338 relaxations in another learned potential, with the fragments set down at random sites or as in like cases' products. DFT relaxed 2 of the forms that those searches gave. The times that are listed leave out those searches' runs on the potentials.", "zero_point_terms": "They are harmonic, from the vibrations of 4 atoms at and around the reacting bonds, with all the others held.", "warnings": "The optimiser's points go through the program's interface for dynamics, which can warn of a trajectory's energy whenever the search jumps to an unrelated structure. A real change of electronic state at a given structure shows against its single point, and is then listed as a doubt."}, "known_errors": ["This sort of step hasn't been checked against measurements. Where 17 saddles from the same search were set against experiments, mostly for small molecules on silicon and metals, r²SCAN+rVV10's energy from the gas was off by 0.38 eV on average (70% of their mean size), and too low in 16. In a related check of 14 measured bonds of H, O, Cl and I atoms to metals, r²SCAN+rVV10 overbound by a mean 12% (28% in the four with a halogen), where RPBE erred by 5%.", "In a random 44 steps with a whole barrier, a harder search from another seed moved that by a mean 0.04 eV (3%), and lowered no highest saddle by over 0.05 eV, but in two it found only a barrier 0.3 or 0.5 eV (5 or 48%) higher. Of eight with a partial or stray path, it lowered one by 1.05 eV (75% of those barriers' mean). Of 11 with no barrier, it gave a saddle in one. ", "Energies are electronic ones, extrapolated to no smearing, with no zero-point, thermal or entropy terms and no spin–orbit coupling. They hold for this slab and coverage, and the slab's size wasn't varied for this case."], "reacting_bonds": {"mechanism_searched": "One Xe–F bond parts. The halves were drawn towards open atoms of the surface, but are free to end anywhere, or to part further.", "site_and_mechanism": "with only F drawn to Ti", "bonds_to_break": ["F66–Xe65"], "pairs_that_the_search_drew_together": ["Ti49–F66"]}, "outcome": "No barrier was found along this path. DFT followed it downhill to the reacted state. It starts 0.30 eV below the reactants apart, with the gas's nearest atom 3.2 Å from one of the surface's. At another site the product's fragments didn't hold, but parted further as DFT relaxed them, for a reaction energy of -9.66 eV in r²SCAN+rVV10.", "values": [{"quantity": "barrier from the path's start to its end", "definition": "No saddle was found, in r²SCAN+rVV10. The other methods didn't test that.", "eV": {"r²SCAN+rVV10": 0.0}}, {"quantity": "reaction energy", "definition": "The energy of the path's end less that of the reactants apart. It's negative where the step releases energy. The product is the minimum in which this path ends, and may not be the lowest.", "eV": {"r²SCAN+rVV10": -5.6, "rev-vdW-DF2": -5.34, "RPBE": -4.58}, "zero_point_term_to_add_eV": {"r²SCAN+rVV10": 0.0}}], "notes": ["A separate search over sites and conformers found no product of this equation alone that lies more than 0.05 eV below this path's.", "rev-vdW-DF2's values are less sure, since the program warned of the surface before the step and the path's end (unconfirmed state, changed order).", "In rev-vdW-DF2 the atoms' moments differ much from r²SCAN+rVV10's in the surface before the step and the path's end.", "In RPBE the atoms' moments differ much from r²SCAN+rVV10's in the surface before the step and the path's end."], "states": {"about": "All of these are r²SCAN+rVV10's, unless a key names another method. An atom's number is its place in the cell, and a bonded neighbour is any atom within about 1.3 times the sum of the covalent radii, which at a saddle can be a mere contact. Energies count from the surface before the step, with any arriving gas far away. Bader's charges are left out where their basins were doubtful, and on a slab with covalent bonds between like atoms, where their signs can mislead. Löwdin's are on another scale, and are too positive by the electrons that their orbitals miss, as their mean shows. Atoms' moments are Hirshfeld's. Where a molecule has no bound empty level, its LUMO is a state of its box. A d band's centre is taken from 10 eV below the Fermi level to 5 eV above. The dipole is the whole cell's, and is positive where its positive end is on top.", "in_order": [{"state": "the surface before the step", "is": "a minimum", "bonded_neighbours_Å": {"Ti49": "9 Ti at 2.77 to 2.93"}, "loewdin_charges_e": {"Ti49": 0.2, "mean of all atoms": 0.18}, "moments_muB": {"cell": 0.58, "Ti49": -1.5}, "work_function_eV": 4.06, "d_band_centres_from_the_fermi_level_eV": {"Ti49": 1.01}, "cell's_moment_by_method_muB": {"r²SCAN+rVV10": 0.6, "rev-vdW-DF2": 13.9, "RPBE": 1.9}, "dipole_e_Å": 0.01}, {"state": "the arriving gas", "is": "a molecule of XeF₂", "lengths_Å": {"F66–Xe65": 1.99}, "bonded_neighbours_Å": {"Xe65": "F66 1.99, F67 1.99", "F66": "Xe65 1.99"}, "bader_charges_e": {"Xe65": 1.21, "F66": -0.6}, "loewdin_charges_e": {"Xe65": 1.22, "F66": -0.52, "mean of all atoms": 0.06}, "homo_lumo_gap_eV": {"r²SCAN+rVV10": 4.71}}, {"state": "the path's start", "is": "no minimum, but the point from which DFT's free relaxation began, as the potential's search placed it", "energy_eV": -0.3, "lengths_Å": {"F66–Xe65": 2.09, "Ti49–F66": 3.21}}, {"state": "the path's end", "is": "a minimum", "energy_eV": -5.6, "lengths_Å": {"F66–Xe65": 3.69, "Ti49–F66": 2.08}, "bonded_neighbours_Å": {"Ti49": "F66 2.08, 9 Ti at 2.80 to 2.98, Xe65 3.08", "Xe65": "F67 2.26, Ti64 3.07, Ti52 3.07, Ti49 3.08", "F66": "Ti50 2.07, Ti54 2.07, Ti49 2.08"}, "loewdin_charges_e": {"Ti49": 0.36, "Xe65": 0.56, "F66": -0.49, "mean of all atoms": 0.17}, "moments_muB": {"cell": 2.61, "Ti49": -0.87, "Xe65": -0.16, "F66": -0.06}, "work_function_eV": 5.71, "dipole_e_Å": -1.08, "other_bonds_since_the_reactants": "Ti49–Xe65, Ti50–F66, Ti52–Xe65, Ti54–F66 and Ti64–Xe65 formed"}]}, "structures": {"about": "Positions in Å of the reacting groups and the atoms that hold them, with the vacuum along +z. The minima and saddles are r²SCAN+rVV10's. The slab is periodic in its plane, so two bonded atoms may be printed a cell apart.", "the path's start": "Ti49 1.46 0.84 13.15; Ti50 0.01 3.38 12.98; Ti52 2.93 -1.69 12.97; Ti54 2.92 3.38 12.98; Ti64 -0.01 -1.69 12.97; Xe65 1.46 -0.38 18.09; F66 1.46 0.78 16.35; F67 1.46 -1.49 19.80", "the path's end": "Ti49 1.46 0.85 13.03; Ti50 0.00 3.38 13.03; Ti52 2.93 -1.68 12.99; Ti54 2.93 3.38 13.03; Ti64 0.00 -1.68 12.99; Xe65 1.46 -0.90 15.57; F66 1.46 2.54 14.24; F67 1.47 -0.97 17.83"}, "notes_on_the_results": {"doubts": ["This slab's lowest state is magnetic in r²SCAN+rVV10, and more weakly so in RPBE, which wasn't checked against a measurement."]}, "run_times": ["search for the step's paths with the learned potential PET-MAD and D3(BJ) (67 atoms): 790 s on 16 vCPUs (AMD EPYC).", "starts for a second search with the learned potential PET-MAD and D3(BJ) (67 atoms): 156 s on 8 vCPUs (AMD EPYC).", "searches for saddles and their ends with a learned potential, and not DFT (67 atoms): 3 s on one shared H100.", "r²SCAN+rVV10 relaxation, with the learned potential PET-MAD choosing the steps, 3 runs (64 to 67 atoms): 450 to 2,826 s each on 32 vCPUs (Intel Xeon, Intel Xeon 6975P-C, Intel Xeon Platinum 8488C).", "r²SCAN+rVV10 single point, with a search for lower electronic states, 5 runs (64 to 67 atoms): 337 to 536 s each on 32 vCPUs (AMD EPYC, Intel Xeon, Intel Xeon 6975P-C).", "r²SCAN+rVV10 relaxation of a molecule in the DFT code, with the learned potential PET-MAD choosing the steps (3 atoms): 23 s on 8 vCPUs (AMD EPYC).", "r²SCAN+rVV10 single point of a molecule in the DFT code, with a search for lower electronic states (3 atoms): 21 s on 8 vCPUs (AMD EPYC).", "r²SCAN+rVV10 search for saddles and their ends in the DFT code, with the learned potential PET-MAD choosing the steps (67 atoms): 2,262 s on 32 vCPUs (AMD EPYC).", "rev-vdW-DF2 single point of a molecule in the DFT code, with a search for lower electronic states (3 atoms): 26 s on 8 vCPUs (Intel Xeon).", "RPBE single point of a molecule in the DFT code, with a search for lower electronic states (3 atoms): 15 s on 8 vCPUs (Intel Xeon).", "rev-vdW-DF2 single point, with a search for lower electronic states, 2 runs (64 to 67 atoms): 716 to 789 s each on 32 vCPUs (AMD EPYC, Intel Xeon).", "RPBE single point, with a search for lower electronic states, 2 runs (64 to 67 atoms): 359 to 390 s each on 32 vCPUs (Intel Xeon).", "r²SCAN+rVV10 force constants by finite differences in the DFT code, 2 runs (64 to 67 atoms): 599 to 1,266 s each on 32 vCPUs (AMD EPYC, Intel Xeon).", "r²SCAN+rVV10 force constants by finite differences in the DFT code (3 atoms): 111 s on 8 vCPUs (Intel Xeon)."]}